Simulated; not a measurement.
{"property": "capture of carriers at a defect's level", "host": "wurtzite ZnO", "formula": "ZnO", "space_group": "P6_3mc", "defect": "Ga on a site of Zn next to Sn on a site of Zn", "symbol": "Ga_Zn–Sn_Zn", "level": "(+3/+2)", "method": "Every value is calculated by DFT, and not measured, in our plane-wave PAW DFT code. Each is under its method's name: the screened hybrid HSE06; DD-r²SCAN, which is r²SCAN with a share of 1/ε∞ = 0.229 of unscreened exact exchange; the middle-range hybrid HISS; or plain r²SCAN, whose gap is too narrow. The cell has 140 sites, on r²SCAN's lattice, with one mean-value k-point and smooth cutoffs centred on 510 eV (HSE06 and HISS) and 540 eV (DD-r²SCAN and r²SCAN). Each charge's start came from a search of many sites, shapes and spins in r²SCAN and HSE06, on an earlier build. HSE06 relaxed those starts. To find two states that a downhill path joins, one charge's structure is then given the other charge and relaxed. Each method relaxed both states at those spins, and followed each along the line through the minima, with closed shells kept unpolarised. Lower electronic states were searched for at both minima's structures, and not at the other points. The points take a looser SCF tolerance than the default, which moved a test's energy by under 0.2 meV. Where the carrier leaves its orbital on the defect, the difference of the two curves is extended as a straight line. Levels have Kumagai and Oba's correction (Phys. Rev. B 89, 195205), and count from that method's own band edges. The ions beyond the cell are added, as a second vibration that a point charge displaces, to the relaxation energies, Huang–Rhys factors, light, barriers and cross-sections. Cross-sections follow Alkauskas, Yan and Van de Walle (Phys. Rev. B 90, 075202), on each method's anharmonic curves. All take HSE06's electron–phonon coupling with the bands within 26 meV of the edge, uncorrected for the cell's charge, and a point charge's Sommerfeld factor at HSE06's harmonic mean mass. That analysis is by our own code. There is no spin–orbit coupling, dispersion term, vibrational entropy or narrowing of the gap by vibrations.", "lab_check": {"result": "This kind missed most of the marks that were set before it was compared with measurements. Only its levels passed. The figures are HSE06's, mostly for Si, Ge and GaN, and no gate oxide or silicon nitride was checked.", "levels": "Passed in HSE06 and DD-r²SCAN, and missed in the other two. 55 of 57 were found, and missed by 0.13 eV on average (10% of the gap), and by up to 0.67. DD-r²SCAN's missed by 0.13, HISS's by 0.18 and r²SCAN's by 0.28. Differences within a host missed by 0.14 eV, which is 90% of their mean size, though those over 0.2 eV had the right sign in 93% of pairs. The only three in oxides (Ga₂O₃ and ZnO) were all about 0.4 eV too shallow (34 to 71% of their depth). HSE06's gaps of GaN and AlN are 8% too narrow, and the other hybrids' 5 to 16% too wide. Oxides' gaps may be further off.", "relaxation_energies": "Missed. 20 were too large by 0.17 eV on average (53% of the measured mean), as an offset and not a factor, and the other hybrids' were larger still. In GaN about 0.07 eV of that comes from how the measured ones are defined. Changes within a host were good to 28%, and those over 0.1 eV had the right sign in 96% of pairs. Ten phonon energies were 37% too low, largely as they leave out the ions beyond the cell.", "light": "Missed. All 16 energies were too low, by 0.45 eV on average (17%; DD-r²SCAN's missed by 12% and HISS's by 11%) and by up to 1.3 in ZnO, though changes over 0.2 eV within a host all had the right sign. Ten widths in GaN were within 11% on average, but their order was unreliable.", "cross_sections": "Missed badly. 30 of 44 got a value. The 16 that release under three times their relaxation energy were off by a median factor of 10, and by up to 10⁵. The other 14 were off by a median factor of about 6,000, and by up to 10¹⁰ or more, nearly all too low, as were all 7 at attractive centres.", "barriers": "Missed. The cross-sections' own had a value for only 11, which missed by 0.02 eV on average, or as much as their size. Of the 16 classical barriers on the curves, 8 were under 0.1 eV, and the rest were 0.12 to 2.3 eV. So a high barrier or a small cross-section here doesn't show that the real capture is slow."}, "known_error": "A random sample, of 69 levels of 25 defects, was repeated in HSE06 in a cell about twice as large, at one k-point. In gaps over 2 eV the levels moved by 0.3% of the gap on average, the relaxation energies by 1.5% of their mean and the barriers by 5% of theirs. In narrower gaps those were 1.3%, 7% and 27%, the last mostly in a few cases. Cross-sections typically moved under twofold, but at worst by over 10⁵ (in Ge). By the later, fuller set of those repeats, about one in nine distances between the minima, and one in seven Huang–Rhys factors, moved by 10% or more. Searching 26 crossings in all coordinates changed their barriers by about 20% of their mean, and lowered 5 by over 0.1 eV. In a small cell, VASP's HSE06 repeated 172 sums of the two relaxation energies to 0.3% of their mean in the wider gaps, and to 0.5% in the narrower. In one more it ended in another electronic state, and was 55% higher. A barrier that rests on an extended curve is rough. Searching 61 defects again, with three times the random moves, found a lower state at 7 of their 183 stable charges (4%).", "definitions": "Q is the mass-weighted distance along the straight line from the higher charge's minimum (x = 0) to the lower's (x = 1). A charge's relaxation energy is its energy at the other's structure above its own minimum. Its phonon energy is from the cell's curvature along Q about that minimum, and its Huang–Rhys factor counts the phonons in its relaxation. A barrier on the curves is the least classical energy at which the two states meet, with the carrier at its band's edge. Tunnelling or a crossing off the line can make a real activation energy far lower, and a repulsive centre's field adds to it. Marcus's is (released − λ)²/4λ, for the mean relaxation energy λ, where the two are within twofold. A capture is inverted if it releases more than the final charge's relaxation energy. Light's energies are vertical ones, between the level and that band's edge. They're given where they lie in the gap and both charges keep the carrier on the defect, and don't show that it glows. A width is at half height, for a Gaussian. It takes one vibration along the line for all those in the cell, and so is narrower than they would give wherever soft and stiff ones both take part. A cross-section is for direct capture by many phonons alone, into one final structure, and is the coefficient over √(3kT/m), with the density-of-states mass. It leaves out capture through excited or hydrogen-like states, other vibrations, Auger capture and light, so a real one can be far larger. The carrier is taken to be in its band, though many oxides trap holes by themselves. A host's atom between the sites, with an empty site beside it, has sometimes just swung aside by about 1 Å, with its bonds whole. A small v is a vacancy.", "notes_with_values_in_HSE06_unless_they_name_another_method": ["Some of these results are doubtful; see the notes after them."], "band_gap_eV": {"HSE06": 2.54, "DD-r²SCAN": 3.35, "HISS": 3.46, "r²SCAN": 1.26}, "level_above_valence_band_eV": {"HSE06": 1.89, "DD-r²SCAN": 2.39, "HISS": 2.62, "r²SCAN": 0.88}, "distance_between_the_minima_u½Å": {"HSE06": 1.45, "DD-r²SCAN": 1.72, "HISS": 1.85, "r²SCAN": 1.1}, "longest_move_of_an_atom_Å": {"HSE06": 0.11, "DD-r²SCAN": 0.14, "HISS": 0.16, "r²SCAN": 0.07}, "part_of_each_relaxation_energy_from_ions_beyond_the_cell_eV": 0.21, "states": [{"charge": 3, "net_spin_μB": 0, "structure_in_HSE06": "One Ga lies on a 4-fold site of Zn, with 4 O at 1.83 to 1.93 Å. One Sn lies on a 4-fold site of Zn, with 4 O at 1.95 to 1.99 Å. Those two atoms are 3.32 Å apart.", "relaxation_energy_eV": {"HSE06": 0.66, "DD-r²SCAN": 0.8, "HISS": 0.95, "r²SCAN": 0.42}, "phonon_energy_meV": {"HSE06": 44, "DD-r²SCAN": 42, "HISS": 44, "r²SCAN": 40}, "Huang_Rhys_factor": {"HSE06": 13.0, "DD-r²SCAN": 17.0, "HISS": 20.0, "r²SCAN": 8.4}}, {"charge": 2, "net_spin_μB": 1, "structure_in_HSE06": "One Ga lies on a 4-fold site of Zn, with 4 O at 1.84 to 1.90 Å. One Sn lies on a 4-fold site of Zn, with 4 O at 2.02 to 2.09 Å. Those two atoms are 3.33 Å apart.", "relaxation_is_a_rough_one_from_an_extended_curve_in": "HSE06, DD-r²SCAN, HISS and r²SCAN", "relaxation_energy_eV": {"HSE06": 0.46, "DD-r²SCAN": 0.53, "HISS": 0.63, "r²SCAN": 0.33}, "phonon_energy_meV": {"HSE06": 29, "DD-r²SCAN": 29, "HISS": 32, "r²SCAN": 25}, "Huang_Rhys_factor": {"HSE06": 11.0, "DD-r²SCAN": 14.0, "HISS": 16.0, "r²SCAN": 7.9}}], "electron_capture": {"reaction": "Ga_Zn–Sn_Zn(+3) + e⁻ → Ga_Zn–Sn_Zn(+2)", "centre": "attractive", "energy_released_eV": {"HSE06": 0.66, "DD-r²SCAN": 0.96, "HISS": 0.85, "r²SCAN": 0.38}, "barrier_rests_on_an_extended_curve_in": "HSE06, DD-r²SCAN, HISS and r²SCAN", "barrier_on_the_curves_eV": {"HSE06": 0.02, "HISS": 0.02, "r²SCAN": 0.0}, "Marcus's_barrier_eV": {"HSE06": 0.0, "DD-r²SCAN": 0.03, "HISS": 0.0, "r²SCAN": 0.0}, "absorbed_light_that_frees_the_carrier_eV": {"HSE06": 1.32, "DD-r²SCAN": 1.75, "HISS": 1.8, "r²SCAN": 0.8}, "no_cross_section": "No usable electron–phonon coupling was obtained."}, "hole_capture": {"reaction": "Ga_Zn–Sn_Zn(+2) + h⁺ → Ga_Zn–Sn_Zn(+3)", "centre": "repulsive", "energy_released_eV": {"HSE06": 1.89, "DD-r²SCAN": 2.39, "HISS": 2.62, "r²SCAN": 0.88}, "barrier_on_the_curves_eV": {"r²SCAN": 0.06}, "Marcus's_barrier_eV": {"HSE06": 0.79, "DD-r²SCAN": 1.13, "HISS": 1.05, "r²SCAN": 0.17}, "emitted_light_eV": {"HSE06": 1.23, "DD-r²SCAN": 1.6, "HISS": 1.66, "r²SCAN": 0.45}, "its_width_at_0_K_eV": {"HSE06": 0.47, "DD-r²SCAN": 0.5, "HISS": 0.54}, "doubts_on_the_cross_section": "A point charge overstates the repulsion of so heavy or weakly screened a carrier.", "direct_multiphonon_cross_section_at_300_K_cm²": {"HSE06": "under 1e-24", "DD-r²SCAN": "under 1e-24", "HISS": "under 1e-24", "r²SCAN": 3e-23}, "in_HSE06": {"coupling_eV_per_u½Å": 0.0047, "coupling_taken_at": "Ga_Zn–Sn_Zn(+2)", "Sommerfeld_factor_at_300_K": 7.1e-06}}, "agreement_between_methods": {"the_level_lies": {"in the gap's upper half": "HSE06, DD-r²SCAN, HISS and r²SCAN"}, "the_lower_barrier_on_the_curves_is": {"the electron's": "HSE06, DD-r²SCAN, HISS and r²SCAN"}, "the_electron's_capture_is": {"inverted": "HSE06, DD-r²SCAN, HISS and r²SCAN"}, "the_hole's_capture_is": {"inverted": "HSE06, DD-r²SCAN, HISS and r²SCAN"}, "range_of_λ_among_the_hybrids_as_percent_of_its_mean": 35}, "atoms_in_HSE06": {"orbital_that_takes_the_carrier": "By Löwdin's projections at x = 0.5 and one k-point, which can make like atoms differ, it has 20% on Sn1 (mostly s) and 5% on O5 (mostly p), and 18% on the half of the atoms that is furthest from the defect.", "bonds_and_near_distances_that_change_most_Å_from_+3_to_+2": ["O4–Sn1 1.989 → 2.087", "Zn1–O4 2.197 → 2.114", "O5–Sn1 1.945 → 2.020", "Zn3–O4 2.171 → 2.098", "O6–Sn1 1.951 → 2.017", "O5–Zn2 2.097 → 2.034"], "columns": "atom | place at x = 0, in Å from the defect's middle | move to x = 1, in Å | moments at x = 0 and 1, in μB | Bader charges likewise", "nearest_atoms": ["Ga1 | -1.66 0.01 0.04 | -0.01 -0.01 -0.01 | 0.00 0.02 | 1.94 1.93", "Sn1 | 1.66 -0.01 -0.04 | 0.00 -0.04 0.03 | 0.00 0.23 | 2.43 2.09", "O1 | -3.12 -0.91 -0.57 | -0.04 0.01 0.00 | 0.00 0.01 | -1.31 -1.32", "O2 | -1.57 1.75 -0.57 | -0.02 0.00 0.00 | 0.00 0.01 | -1.31 -1.32", "O3 | -1.58 -0.02 1.89 | -0.01 0.00 0.00 | 0.00 0.01 | -1.31 -1.32", "O4 | -0.05 -0.88 -0.56 | -0.09 -0.05 -0.04 | 0.00 0.09 | -1.31 -1.32", "O5 | 3.25 -0.96 -0.61 | 0.09 -0.02 -0.02 | 0.00 0.10 | -1.28 -1.29", "O6 | 1.64 1.86 -0.61 | 0.01 0.02 0.00 | 0.00 0.07 | -1.28 -1.30", "O7 | 1.64 -0.02 1.93 | 0.01 0.01 0.09 | 0.00 0.07 | -1.29 -1.30", "Zn1 | -0.01 -0.98 -2.75 | 0.01 0.01 0.04 | 0.00 0.01 | 1.31 1.30", "Zn2 | 5.00 0.00 0.05 | -0.01 0.00 0.00 | 0.00 0.01 | 1.31 1.30", "Zn3 | 0.00 -2.96 0.04 | 0.00 0.04 -0.01 | 0.00 0.02 | 1.31 1.30"]}, "curves_in_HSE06": {"columns": "x | Q in u½Å | the cell's energy in eV above its own minimum, of Ga_Zn–Sn_Zn(+3) | of Ga_Zn–Sn_Zn(+2). Brackets mark a point that the curve leaves out, as one charge's electrons are changing their state there or before it, and a dash one that wasn't obtained.", "points": ["-2.17 | -3.14 | 2.617 | (2.981)", "-1.62 | -2.35 | 1.414 | (1.780)", "-1.09 | -1.58 | 0.614 | (0.965)", "-0.55 | -0.79 | 0.149 | (0.451)", "0.00 | 0.00 | 0.000 | (0.175)", "0.25 | 0.36 | 0.030 | (0.100)", "0.50 | 0.72 | 0.116 | 0.047", "0.75 | 1.09 | 0.258 | 0.013", "1.00 | 1.45 | 0.450 | 0.000", "1.85 | 2.68 | 1.453 | 0.187", "2.49 | 3.61 | 2.512 | 0.620", "3.19 | 4.62 | 3.878 | 1.401", "3.94 | 5.71 | (5.437) | 2.588"]}, "host_crystal": {"primitive_cell_Å": ["3.2354 0.0000 0.0000", "-1.6177 2.8020 0.0000", "0.0000 0.0000 5.2115"], "supercell_matrix": [[2, 4, -1], [1, -3, -1], [-4, -3, -1]], "nearest_image_Å": 12.4, "means_over_directions_in_r²SCAN": {"optical_permittivity": 4.36, "static_permittivity": 9.08, "mean_longitudinal_optical_phonon_meV": 70}, "masses_of_one_band_and_valley_in_HSE06": {"electron": {"density_of_states": 0.25, "harmonic_mean": 0.25}, "hole": {"density_of_states": 1.7, "harmonic_mean": 0.7}}}, "notes_on_the_results": {"notes_with_values_in_HSE06_unless_they_name_another_method": ["This Ga_Zn–Sn_Zn(+3) lies 0.19 eV above the lowest that was found at that charge, and so is metastable. The level between the two charges' lowest states is at 2.07 eV from the valence band's edge.", "Ga_Zn–Sn_Zn(+2) is never the lowest charge (a negative U), by at least 0.05 eV: +3 and +1 are equal at 2.03 eV from the valence band's edge.", "In the search for starts this pair at +3 and +2 lay above its separated parts at every Fermi level, so there it isn't bound, and would last only while they can't move."]}, "run_times": ["HSE06 relaxation and search for lower electronic states in our DFT code, 4 runs (140 atoms): 21 to 27 s each on one H100.", "HSE06 in our DFT code: both charges' relaxations, the points of both curves, and the searches for lower electronic states (140 atoms): 208 s on one H100.", "HSE06 relaxation of the perfect supercell, and band edges in the primitive cell, in our DFT code (140 atoms): 13 s on one H200.", "HSE06 electron–phonon couplings with the band edges in our DFT code (140 atoms): 70 s on one H100.", "DD-r²SCAN in our DFT code: both charges' relaxations, the points of both curves, and the searches for lower electronic states (140 atoms): 208 s on one H100.", "DD-r²SCAN relaxation of the perfect supercell, and band edges in the primitive cell, in our DFT code (140 atoms): 17 s on one H200.", "HISS in our DFT code: both charges' relaxations, the points of both curves, and the searches for lower electronic states (140 atoms): 264 s on one H100.", "HISS relaxation of the perfect supercell, and band edges in the primitive cell, in our DFT code (140 atoms): 26 s on one H200.", "r²SCAN in our DFT code: both charges' relaxations, the points of both curves, and the searches for lower electronic states (140 atoms): 617 s on 32 vCPUs (Intel Xeon 6975P-C).", "r²SCAN relaxation of the perfect supercell, and band edges in the primitive cell, in our DFT code (140 atoms): 12 s on 32 vCPUs (AMD EPYC)."]}